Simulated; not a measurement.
{"formula": "Na3Pa2ZrTe6", "space_group": "C2/m", "property": "relaxed structure and formation energy", "method": {"name": "r²SCAN+rVV10", "program": "dft", "known_error": "On compounds of Pa to Cm in our tests, with or without rVV10, it missed over 50 measured formation enthalpies by 0.07 to 0.08 eV per atom and 147 volumes by 2.2% on average. Its competing phases and elements may have used any of our builds. Put on one zero, their energies agreed within 0.13 meV per atom in nine of ten, but about one magnetic run in fifty ended in another state."}, "notes": ["A learned potential took the relaxation's first steps, and DFT finished it. No distortion of lower symmetry was looked for, except any that an order of spins or orbitals brings, so the crystal may be unstable against one.", "The values with spin–orbit coupling rest on a further run, with no atom moved and the spins started along c. All the others leave it out. With Pa to Cm we haven't tested the coupling's effect on the formation energy against measurement, and it can differ much between functionals and between programs.", "The hull is built from a list of measured and predicted phases of these elements, in the same method. Most of those were relaxed by a learned potential and then loosely by DFT, which in a few left the potential's cell as it was.", "In our tests the cohesive energies of 22 transition metals missed by 0.4 eV per atom on average, and a compound carries its elements' errors in proportion.", "In our tests the cohesive energies of Th to Cm missed by up to 1 eV per atom.", "The states at the Fermi level are averaged over about 0.1 eV.", "A label such as Na1 counts that element's sites, in the structure's order.", "Our list of phases has no other structure of this formula, so none was compared.", "Few compounds of Pa have been made, so a missing competing phase is likelier than usual.", "A partly filled 5f shell has several states in r²SCAN, and a calculation can end in one that is up to 0.1 eV per atom above the lowest, with another gap and another ranking of the magnetic orders. In our tests, r²SCAN's volumes for metals with moments on uranium, plutonium or americium ran from 6% too small to 15% too large.", "Protactinium has no stable isotope, so this crystal is radioactive.", "DFT can miss strong correlation in the 5f bands of protactinium, so the real states at the Fermi level may be quite different.", "r²SCAN+rVV10 can give a metal moments that are too large, or that the real one lacks, and can choose the wrong order."], "caution": "Some of these results are doubtful; see the notes after them.", "values": {"formation_energy_eV_per_atom": -1.083, "energy_above_hull_meV_per_atom": 38, "cohesive_energy_eV_per_atom": 4.26, "band_gap_eV": 0.0, "states_at_fermi_level_per_eV_per_atom": 0.51, "unenhanced_sommerfeld_coefficient_mJ_per_K2_per_mol_of_atoms": 1.21, "density_g_per_cm3": 6.36, "volume_Å3_per_atom": 30.18, "magnetic_order": "antiferromagnetic", "kind_of_order_is_decided_in_this_method": false, "net_moment_μB_per_formula_unit": 0.0, "formation_energy_with_spin_orbit_eV_per_atom": -1.076, "band_gap_with_spin_orbit_eV": 0.0, "states_at_fermi_level_with_spin_orbit_per_eV_per_atom": 0.58, "dimensions_of_bonding": 3, "is_polar": false, "nearest_neighbours_Å": {"Zr–Te": 3.0, "Pa–Te": 3.1, "Na–Te": 3.15}, "neighbours": {"Na1": "6 Te (4 at 3.16 and 2 at 3.24 Å) [NaTe₆ octahedron, angles 81 to 99°]", "Na2": "6 Te (2 at 3.15, 2 at 3.16 and 2 at 3.20 Å) [NaTe₆ octahedron, angles 81 to 97°]", "Pa": "6 Te (4 at 3.10 and 2 at 3.12 Å) [PaTe₆ octahedron, angles 87 to 96°]", "Zr": "6 Te (4 at 3.00 and 2 at 3.01 Å) [ZrTe₆ octahedron, angles 86 to 94°]", "Te1": "1 Zr at 3.01 Å, 2 Pa at 3.10 Å and 3 Na (2 at 3.16 and 1 at 3.24 Å)", "Te2": "1 Zr at 3.00 Å, 2 Pa at 3.10 and 3.12 Å and 3 Na (1 at 3.15, 1 at 3.16 and 1 at 3.20 Å)"}, "lowest_mixture_of_other_formulas": [{"formula": "Na2PaTe3", "space_group": "C2/m", "share_of_atoms": 0.75, "formation_energy_eV_per_atom": -1.164, "structure_is_from": "Alexandria"}, {"formula": "ZrTe", "space_group": "P-6m2", "share_of_atoms": 0.167, "formation_energy_eV_per_atom": -1.074, "structure_is_from": "the Materials Project"}, {"formula": "Pa7Te12", "space_group": "P-6", "share_of_atoms": 0.062, "formation_energy_eV_per_atom": -1.039, "structure_is_by_analogy": true}, {"formula": "Pa7Te", "space_group": "Fm-3m", "share_of_atoms": 0.022, "formation_energy_eV_per_atom": -0.245, "structure_is_from": "Alexandria"}], "energy_above_that_mixture_meV_per_atom": 38}, "structure": {"cell": {"a": 7.413, "b": 12.702, "c": 8.067, "beta": 107.54}, "sites": [["Na", "2a", 0, 0, 0], ["Na", "4g", 0, 0.328, 0], ["Pa", "4h", 0, 0.1624, 0.5], ["Zr", "2d", 0, 0.5, 0.5], ["Te", "4i", 0.2621, 0, 0.7433], ["Te", "8j", 0.2389, 0.3381, 0.737]], "relaxed_in": "r²SCAN+rVV10", "before_relaxation": {"source": "a calculated one from the Alexandria database", "space_group": "C2/m", "cell": {"a": 7.329, "b": 12.689, "c": 8.275, "beta": 107.17}, "sites": [["Na", "2a", 0, 0, 0], ["Na", "4g", 0, 0.3294, 0], ["Pa", "4h", 0, 0.1658, 0.5], ["Zr", "2d", 0, 0.5, 0.5], ["Te", "4i", 0.2574, 0, 0.7362], ["Te", "8j", 0.239, 0.3388, 0.735]]}}, "notes_on_the_results": {"notes": ["Through its 6 Te, each Na shares edges with 6 Na, 4 Pa and 2 Zr, and corners with 4 Pa and 2 Zr. Through its 6 Te, Pa shares edges with 6 Na, 3 Pa and 3 Zr, and corners with 6 Na. Through its 6 Te, Zr shares edges with 6 Na and 6 Pa, and corners with 6 Na.", "The formation energy is relative to bcc Na, tetragonal Pa, ω-Zr (lower in r²SCAN+rVV10 than its usual form) and trigonal Te.", "The moments on protactinium are the spins alone, without the orbital moment, which opposes the spin and is usually as large or larger. The real moments on protactinium, and their order, may be quite different, and in many such metals they vanish.", "The magnetic order is undecided, since the lowest states are too close to rank with confidence."]}, "run_times": {"relaxation_and_ground_state": ["The learned potential PET-MAD, first guess at the structure, which DFT may not use (12 atoms): 10 s on 4 vCPUs (AMD EPYC).", "r²SCAN+rVV10 single point (12 atoms, 24 k-points, spin-polarised): 52 s on 4 vCPUs (Intel Xeon).", "r²SCAN+rVV10 single point, 18 runs: from 7 s (12 atoms, 100 k-points, light settings) to 91 s (48 atoms, 25 k-points, spin-polarised, light settings) on 16 vCPUs, summing to 10 min.", "r²SCAN+rVV10 relaxation (12 atoms, 5×5×5 k-mesh, spin-polarised, 5 steps): 17 s on 16 vCPUs (AMD EPYC).", "r²SCAN+rVV10 single point with band energies (24 atoms, 147 k-points, bands at 108 k-points, spin-polarised): 3.6 min on 16 vCPUs (Intel Xeon).", "r²SCAN+rVV10 single point with density of states (24 atoms, 30 k-points, 240-point k-mesh for the density of states, spin-polarised): 1.7 min on 16 vCPUs (Intel Xeon).", "r²SCAN+rVV10+SOC single point with density of states (24 atoms, 30 k-points, 240-point k-mesh for the density of states): 4.8 min on 16 vCPUs (Intel Xeon).", "Together these used 5.5 vCPU-hours."]}}